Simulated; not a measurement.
{"formula": "LaNi3Zn9", "space_group": "C2/m", "property": "electric field gradients and quadrupole couplings", "method": {"name": "r²SCAN", "program": "our DFT code", "known_error": "In our tests on 74 crystals, 83 quadrupole couplings of various elements lay typically 10% from the measured ones, and within 25% four times in five, though small ones can be far off."}, "notes": ["The gradients are for atoms at rest. Vzz is the tensor's principal value of largest size. A coupling is the size of eQVzz/h, for the isotope's tabulated quadrupole moment Q (Stone, IAEA, INDC(NDS)-0833, 2021). A site's number counts its element's sites in the structure's order."], "caution": "Some of these results are doubtful; see the notes after them.", "structure": {"cell": {"a": 4.934, "b": 12.463, "c": 6.627, "beta": 111.29}, "sites": [["La", "2a", 0, 0, 0], ["Ni", "2c", 0, 0, 0.5], ["Ni", "4e", 0.25, 0.25, 0], ["Zn", "2d", 0, 0.5, 0.5], ["Zn", "8j", 0.1142, 0.3823, 0.225], ["Zn", "8j", 0.1575, 0.1783, 0.3423]], "relaxed_in": "r²SCAN", "starting_structure": "a calculated one from the Alexandria database"}, "values": {"sites": {"La": {"Vzz_1e21_V_per_m2": 11.9, "asymmetry": 0.35, "Vzz_axis": "at 87° to its shortest bond (to Zn)", "isotope": "139La", "quadrupole_coupling_size_MHz": 59.4, "highest_NQR_line_MHz": 12.6}, "Ni1": {"Vzz_1e21_V_per_m2": 1.02, "asymmetry": 0.85, "isotope": "61Ni", "quadrupole_coupling_size_MHz": 4.0, "highest_NQR_line_MHz": 2.23}, "Ni2": {"Vzz_1e21_V_per_m2": -3.13, "asymmetry": 0.39, "isotope": "61Ni", "quadrupole_coupling_size_MHz": 12.3, "highest_NQR_line_MHz": 6.28}, "Zn1": {"Vzz_1e21_V_per_m2": -4.92, "asymmetry": 0.69, "isotope": "67Zn", "quadrupole_coupling_size_MHz": 14.5, "highest_NQR_line_MHz": 4.04}, "Zn2": {"Vzz_1e21_V_per_m2": -4.89, "asymmetry": 0.66, "isotope": "67Zn", "quadrupole_coupling_size_MHz": 14.4, "highest_NQR_line_MHz": 4.04}, "Zn3": {"Vzz_1e21_V_per_m2": -3.62, "asymmetry": 0.52, "isotope": "67Zn", "quadrupole_coupling_size_MHz": 10.7, "highest_NQR_line_MHz": 3.05}}}, "ground_state": {"method": "r²SCAN", "program": "our DFT code", "energy_above_hull_meV_per_atom": 47, "magnetic_order": "none"}, "notes_on_the_results": {"notes": ["The gradient at Ni1 and Ni2 is less sure than the known error says. In our repeats of gradients over 0.3 × 10²¹ V/m² that passed our other checks, our DFT code's and VASP's sizes differed by over a quarter at 17 of 48 sites of Ni and 12 of 44 of Ir, against 4% of all others.", "At Ni1, Ni2, Zn1, Zn2 and Zn3, a coarser mesh of k-points may change the gradient by up to a quarter, or by 0.04 × 10²¹ V/m² where it is small.", "Where the asymmetry is near 1, Vzz's sign and axis say little."]}, "run_times": {"this_property": ["Our DFT code, r²SCAN single point with electric field gradients, 2 runs (13 atoms): 25 s (480 k-points) and 49 s (1,120 k-points) on 16 vCPUs (AMD EPYC)."]}}